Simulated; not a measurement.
{"formula": "MnN2F4", "space_group": "C2/m", "property": "electronic permittivity and Born charges", "method": {"name": "HSE06 perturbation theory, with the ions held, on the structure from r²SCAN+U+rVV10 (U = 1.7 eV on Mn), in its magnetic order and averaged over that order's domains", "program": "dft", "known_error": "In our tests of HSE06 on 15 magnetic insulators, beside four in which it gave no value or didn't finish, the electronic permittivity was typically 6% from the measured one, and no crystal's mean error was much over 10%, except in two compounds of Eu, whose values were 20 and 51% too high, but no tested crystal was made of layers or chains."}, "notes": ["The indices and the reflectance, at normal incidence, hold well below the gap and above the vibrations, and the polarisability is by Clausius and Mossotti's relation. A single permittivity is a mean over directions, and the single index and the reflectance follow from the mean electronic permittivity. The principal indices are listed lowest first, and the birefringence is their spread.", "Tensors have x along a and y in the plane of a and b, and a Born tensor is that of the atom at its site's listed position, with a row for each direction of the field. An element's sites are numbered in the structure's order.", "The structure's stability wasn't tested in HSE06.", "The remaining notes are on the crystal's structure and ground state.", "In our tests on five chlorides and bromides, the gap in r²SCAN with a U was up to 1.5 eV too narrow. We have tested no fluoride, whose gap may be several eV too narrow.", "r²SCAN+U+rVV10 can choose the wrong magnetic order, or give one to a crystal that really has none."], "caution": "The crystal's structure or ground state is in some doubt; see the notes after the results.", "structure": {"cell": {"a": 9.751, "b": 2.924, "c": 8.323, "beta": 124.22}, "sites": [["Mn", "2a", 0, 0, 0], ["N", "4i", 0.4348, 0, 0.4749], ["F", "4i", 0.0894, 0, 0.8691], ["F", "4i", 0.3666, 0, 0.8513]], "relaxed_in": "r²SCAN+U+rVV10 (U = 1.7 eV on Mn)", "starting_structure": "a calculated one from the Alexandria database"}, "values": {"electronic_permittivity": 2.3, "refractive_index": 1.52, "principal_refractive_indices": [1.389, 1.53, 1.625], "birefringence": 0.236, "reflectance_below_the_gap": 0.042, "electronic_polarisability_Å3_per_formula_unit": 7.09, "electronic_permittivity_tensor": [[2.29, 0, -0.13], [0, 2.64, 0], [-0.13, 0, 1.97]], "born_charges_e": [{"site": "Mn", "mean": 3.67, "tensor": [[3.26, 0, -0.5], [0, 5.6, 0], [-0.63, 0, 2.16]]}, {"site": "N", "mean": 0.0, "tensor": [[-0.01, 0, -0.03], [0, 0, 0], [-0.02, 0, 0]]}, {"site": "F1", "mean": -0.81, "tensor": [[-1.25, 0, 0.5], [0, -0.54, 0], [0.48, 0, -0.63]]}, {"site": "F2", "mean": -1.02, "tensor": [[-0.36, 0, -0.22], [0, -2.26, 0], [-0.14, 0, -0.45]]}]}, "ground_state": {"method": "r²SCAN+U+rVV10", "program": "dft", "energy_above_hull_meV_per_atom": 75, "magnetic_order": "ferromagnetic", "kind_of_order_is_decided_in_this_method": false}, "notes_on_the_results": {"notes": ["The remaining notes are on the crystal's structure and ground state.", "The crystal's relaxation began in space group P-1 with 7 atoms in the primitive cell, and ended within 0.03 Å of the higher symmetry of space group C2/m.", "The magnetic order is undecided, since the lowest states are too close to rank with confidence."]}, "run_times": {"this_property": ["HSE06 single point (7 atoms, 48 k-points, spin-polarised): 14 s on 16 vCPUs (AMD EPYC).", "HSE06 DFPT permittivity and Born charges with their ground state (7 atoms, 48 k-points, further k-points of its own for the field's response, spin-polarised): 2.3 min on 16 vCPUs (AMD EPYC).", "Together these used 40 vCPU-minutes."]}}